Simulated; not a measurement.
{"formula": "Pd7GaAs2Te2", "space_group": "I4/mmm", "property": "relaxed structure and formation energy", "method": {"name": "r²SCAN", "program": "dft", "known_error": "On compounds other than oxides and halides in our tests, it missed measured formation enthalpies by 0.06 eV per atom and volumes by 1.6% on average. Its competing phases and elements may have used any of our builds. Put on one zero, their energies agreed within 0.13 meV per atom in nine of ten, but about one magnetic run in fifty ended in another state."}, "notes": ["A learned potential took the relaxation's first steps, and DFT finished it. No distortion of lower symmetry was looked for, except any that an order of spins or orbitals brings, so the crystal may be unstable against one.", "The values with spin–orbit coupling rest on a further run, with no atom moved. All the others leave it out.", "The hull is built from a list of measured and predicted phases of these elements, in the same method. Most of those were relaxed by a learned potential and then loosely by DFT, which in a few left the potential's cell as it was.", "In our tests the cohesive energies of 22 transition metals missed by 0.4 eV per atom on average, and a compound carries its elements' errors in proportion.", "The states at the Fermi level are averaged over about 0.1 eV.", "A label such as Pd1 counts that element's sites, in the structure's order.", "Our list of phases has no other structure of this formula, so none was compared."], "structure": {"cell": {"a": 3.933, "c": 29.178}, "sites": [["Pd", "2a", 0, 0, 0], ["Pd", "4e", 0, 0, 0.2001], ["Pd", "8g", 0, 0.5, 0.0666], ["Ga", "2b", 0, 0, 0.5], ["As", "4e", 0, 0, 0.1166], ["Te", "4e", 0, 0, 0.2926]], "relaxed_in": "r²SCAN", "before_relaxation": {"source": "a calculated one from the Alexandria database", "space_group": "I4/mmm", "cell": {"a": 3.955, "c": 29.61}, "sites": [["Pd", "2a", 0, 0, 0], ["Pd", "4e", 0, 0, 0.1999], ["Pd", "8g", 0, 0.5, 0.067], ["Ga", "2b", 0, 0, 0.5], ["As", "4e", 0, 0, 0.1167], ["Te", "4e", 0, 0, 0.2914]]}}, "values": {"formation_energy_eV_per_atom": -0.411, "energy_above_hull_meV_per_atom": 43, "cohesive_energy_eV_per_atom": 3.9, "band_gap_eV": 0.0, "states_at_fermi_level_per_eV_per_atom": 0.29, "unenhanced_sommerfeld_coefficient_mJ_per_K2_per_mol_of_atoms": 0.68, "density_g_per_cm3": 8.97, "volume_Å3_per_atom": 18.81, "magnetic_order": "none", "formation_energy_with_spin_orbit_eV_per_atom": -0.407, "band_gap_with_spin_orbit_eV": 0.0, "states_at_fermi_level_with_spin_orbit_per_eV_per_atom": 0.28, "dimensions_of_bonding": 3, "is_polar": false, "nearest_neighbours_Å": {"Pd–As": 2.44, "Pd–Te": 2.7, "Pd–Ga": 2.77, "Pd–Pd": 2.77}, "neighbours": {"Pd1": "8 Pd at 2.77 Å and 4 Ga at 2.78 Å [cuboctahedron]", "Pd2": "1 As at 2.44 Å and 5 Te (1 at 2.70 and 4 at 2.79 Å) [PdAsTe₅ octahedron, angles 86 to 94°]", "Pd3": "2 As at 2.45 Å (107° apart), 6 Pd (2 at 2.77 and 4 at 2.78 Å) and 2 Ga at 2.77 Å", "Ga": "12 Pd (8 at 2.77 and 4 at 2.78 Å) [cuboctahedron]", "As": "5 Pd (1 at 2.44 and 4 at 2.45 Å)", "Te": "5 Pd (1 at 2.70 and 4 at 2.79 Å) [TePd₅ square pyramid]"}, "shortest_distances_of_other_pairs_Å": {"Ga–Ga": 3.93}, "lowest_mixture_of_other_formulas": [{"formula": "Pd3Te2", "space_group": "R32", "share_of_atoms": 0.417, "formation_energy_eV_per_atom": -0.398, "structure_is_from": "OQMD"}, {"formula": "Pd4GaAs", "space_group": "Pnma", "share_of_atoms": 0.333, "formation_energy_eV_per_atom": -0.532, "structure_is_by_analogy": true}, {"formula": "PdAs2", "space_group": "Pa-3", "share_of_atoms": 0.167, "formation_energy_eV_per_atom": -0.345, "structure_is_from": "the Materials Project"}, {"formula": "Pd2Ga", "space_group": "Pnma", "share_of_atoms": 0.083, "formation_energy_eV_per_atom": -0.645, "structure_is_from": "the Materials Project"}], "energy_above_that_mixture_meV_per_atom": 43}, "notes_on_the_results": {"notes": ["Through its 1 As and 5 Te, Pd2 shares edges with 8 Pd, and corners with 8 Pd (Pd–As/Te–Pd 127 to 171°). Through its 2 As, Pd3 shares corners with 8 Pd (Pd–As–Pd 69 to 127°). That count leaves out Ga.", "The formation energy is relative to fcc Pd (ferromagnetic in r²SCAN, unlike the real metal; the moments lower that metal by about 10 meV per Pd atom), α-Ga, black As (not its usual form) and trigonal Te.", "No lower state came from starting with parallel or opposed spins."]}, "run_times": {"relaxation_and_ground_state": ["The learned potential PET-MAD, first guess at the structure, which DFT may not use (12 atoms): 14 s on 4 vCPUs (AMD EPYC).", "r²SCAN single point, 8 runs (12 atoms): from 19 s (243 k-points, light settings) to 51 s (243 k-points, spin-polarised, light settings) on 4 vCPUs (Intel Xeon), summing to 4.3 min.", "r²SCAN single point, 3 runs (24 atoms, 100 k-points, spin-polarised, light settings): 14 to 43 s each on 16 vCPUs, summing to 98 s.", "r²SCAN relaxation (12 atoms, 200 k-points, 6 steps): 8 s on 16 vCPUs (AMD EPYC).", "r²SCAN single point with band energies (12 atoms, 200 k-points, bands at 119 k-points): 9 s on 16 vCPUs (AMD EPYC).", "r²SCAN single point with density of states (12 atoms, 81 k-points, 648-point k-mesh for the density of states): 30 s on 4 vCPUs (Intel Xeon).", "r²SCAN+SOC single point with density of states (12 atoms, 81 k-points, 648-point k-mesh for the density of states): 34 s on 16 vCPUs (Intel Xeon).", "Together these used 60 vCPU-minutes."]}}